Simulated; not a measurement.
{"series": "Loss of X from ReX as a radical, in the gas", "what_changes": "the ligand X", "about": "These values are gathered from the members' own records, and the series may have further members that aren't given here. A pair of members is compared in the methods that have both. The methods disagree on it if two put it in opposite orders, each by more than any stated margin, and it's otherwise too close to tell if one is within that margin. Signs are counted likewise. A percentage is null where the mean size is within the margin. Agreement between methods doesn't show that they're right.", "quantities": [{"quantity": "the reaction's enthalpy at 298 K, in kJ/mol", "methods_and_checks": ["Single points, in Gaussian bases, on PBE0-D3(BJ) structures, with shared vibrational and spin–orbit terms. CCSD(T) is in a triple-zeta basis, with MP2's correction to quadruple zeta. A member may never have been made. The check that follows covers only the members that are marked as within it. On 30 measured transition metals' bond enthalpies (nearly all to F, Cl or methyl, and none of them to Zr or Hf), ωB97M-V is off by a mean of 18 kJ/mol (4.8%), and passes the marks that were set beforehand."], "members": [{"member": "ReF (X = F)", "note": "It's within the check. The methods disagree on the spin of ReF: the septet is lower in r²SCAN-D4. Every value is for the quintet.", "ωB97M-V": 405.9, "PBE0-D3(BJ)": 405.9, "r²SCAN-D4": 430.8, "ωB97M(2)": 407.9, "CCSD(T)": 391.4}, {"member": "ReCl (X = Cl)", "note": "It's within the check. The methods disagree on the spin of ReCl: the septet is lower in PBE0-D3(BJ) and r²SCAN-D4 and ωB97M(2). Every value is for the quintet.", "ωB97M-V": 302.7, "PBE0-D3(BJ)": 315.4, "r²SCAN-D4": 329.0, "ωB97M(2)": 305.8, "CCSD(T)": 284.9}, {"member": "ReBr (X = Br)", "note": "It's within the check. The methods disagree on the spin of ReBr: the septet is lower in PBE0-D3(BJ) and r²SCAN-D4 and ωB97M(2). Every value is for the quintet. Its own record has more doubts.", "ωB97M-V": 232.9, "PBE0-D3(BJ)": 255.1, "r²SCAN-D4": 268.2, "ωB97M(2)": 248.1, "CCSD(T)": 229.6}, {"member": "ReI (X = I)", "note": "It's within the check. In ωB97M-V the quintet of ReI is only 2 kJ/mol higher, which is too little to be sure of its spin.", "ωB97M-V": 164.4, "PBE0-D3(BJ)": 223.1, "r²SCAN-D4": 243.2, "ωB97M(2)": 202.8, "CCSD(T)": 186.4}], "agreement": {"margin": 4.0, "all methods": {"on_each_member's_sign": {"agree": 4, "disagree": 0}, "on_each_pair's_order": {"agree": 6, "disagree": 0}}, "PBE0-D3(BJ) against ωB97M-V": {"on_each_member's_sign": {"agree": 4, "disagree": 0}, "on_each_pair's_order": {"agree": 6, "disagree": 0}, "mean_difference": 23.4, "mean_absolute_difference_as_percent_of_the_mean_size": 8.5, "mean_absolute_difference_in_changes_between_members_as_percent_of_their_mean_size": 23.4}, "r²SCAN-D4 against ωB97M-V": {"on_each_member's_sign": {"agree": 4, "disagree": 0}, "on_each_pair's_order": {"agree": 6, "disagree": 0}, "mean_difference": 41.3, "mean_absolute_difference_as_percent_of_the_mean_size": 14.9, "mean_absolute_difference_in_changes_between_members_as_percent_of_their_mean_size": 21.5}, "ωB97M(2) against ωB97M-V": {"on_each_member's_sign": {"agree": 4, "disagree": 0}, "on_each_pair's_order": {"agree": 6, "disagree": 0}, "mean_difference": 14.7, "mean_absolute_difference_as_percent_of_the_mean_size": 5.3, "mean_absolute_difference_in_changes_between_members_as_percent_of_their_mean_size": 15.3}, "CCSD(T) against ωB97M-V": {"on_each_member's_sign": {"agree": 4, "disagree": 0}, "on_each_pair's_order": {"agree": 6, "disagree": 0}, "mean_difference": -3.4, "mean_absolute_difference_as_percent_of_the_mean_size": 5.2, "mean_absolute_difference_in_changes_between_members_as_percent_of_their_mean_size": 16.4}}}, {"quantity": "the length of the bond that breaks, in Å", "methods_and_checks": ["Relaxed in PBE0-D3(BJ), in the DFT code. On 33 measured gas-phase bond lengths, PBE0-D3(BJ) is off by a mean of 0.009 Å (0.5%), and passes the marks that were set beforehand."], "members": [{"member": "ReF (X = F)", "PBE0-D3(BJ)": 1.828}, {"member": "ReCl (X = Cl)", "PBE0-D3(BJ)": 2.178}, {"member": "ReBr (X = Br)", "PBE0-D3(BJ)": 2.319}, {"member": "ReI (X = I)", "PBE0-D3(BJ)": 2.688}]}]}